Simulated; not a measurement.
{"formula": "Ba2NiZn4", "space_group": "I4/mmm", "property": "relaxed structure and formation energy", "method": {"name": "r²SCAN", "program": "dft", "known_error": "On alloys and other crystals with few anions or none in our tests, it missed measured formation enthalpies by 0.05 eV per atom and volumes by 1.5% on average. Its competing phases and elements may have used any of our builds. Put on one zero, their energies agreed within 0.13 meV per atom in nine of ten, but about one magnetic run in fifty ended in another state."}, "notes": ["A learned potential took the relaxation's first steps, and DFT finished it. No distortion of lower symmetry was looked for, except any that an order of spins or orbitals brings, so the crystal may be unstable against one.", "The hull is built from a list of measured and predicted phases of these elements, in the same method. Most of those were relaxed by a learned potential and then loosely by DFT, which in a few left the potential's cell as it was.", "In our tests the cohesive energies of 22 transition metals missed by 0.4 eV per atom on average, and a compound carries its elements' errors in proportion.", "The states at the Fermi level are averaged over about 0.1 eV.", "A label such as Zn1 counts that element's sites, in the structure's order.", "The formation energy is relative to bcc Ba, ferromagnetic fcc Ni and hcp Zn.", "Our list of phases has no other structure of this formula, so none was compared."], "structure": {"cell": {"a": 4.707, "c": 17.059}, "sites": [["Ba", "4e", 0, 0, 0.3482], ["Ni", "2a", 0, 0, 0], ["Zn", "4c", 0, 0.5, 0], ["Zn", "4e", 0, 0, 0.1328]], "relaxed_in": "r²SCAN", "before_relaxation": {"source": "a calculated one from the Alexandria database", "space_group": "I4/mmm", "cell": {"a": 4.791, "c": 16.97}, "sites": [["Ba", "4e", 0, 0, 0.3495], ["Ni", "2a", 0, 0, 0], ["Zn", "4c", 0, 0.5, 0], ["Zn", "4e", 0, 0, 0.1365]]}}, "values": {"formation_energy_eV_per_atom": -0.141, "energy_above_hull_meV_per_atom": 86, "cohesive_energy_eV_per_atom": 2.23, "band_gap_eV": 0.0, "states_at_fermi_level_per_eV_per_atom": 0.7, "unenhanced_sommerfeld_coefficient_mJ_per_K2_per_mol_of_atoms": 1.65, "density_g_per_cm3": 5.23, "volume_Å3_per_atom": 27.0, "magnetic_order": "none", "dimensions_of_bonding": 3, "is_polar": false, "nearest_neighbours_Å": {"Ni–Zn": 2.27, "Ba–Zn": 3.34}, "neighbours": {"Ba": "9 Zn (4 at 3.34, 4 at 3.50 and 1 at 3.67 Å)", "Ni": "6 Zn (2 at 2.27 and 4 at 2.35 Å) [octahedron]", "Zn1": "2 Ni at 2.35 Å (180° apart), 8 Zn (4 at 3.27 and 4 at 3.33 Å) and 4 Ba at 3.50 Å", "Zn2": "1 Ni at 2.27 Å, 4 Zn at 3.27 Å and 5 Ba (4 at 3.34 and 1 at 3.67 Å)"}, "lowest_mixture_of_other_formulas": [{"formula": "Ba2Zn3", "space_group": "Immm", "share_of_atoms": 0.51, "formation_energy_eV_per_atom": -0.215, "structure_is_from": "Alexandria"}, {"formula": "BaNi2Zn3", "space_group": "Cmcm", "share_of_atoms": 0.429, "formation_energy_eV_per_atom": -0.235, "structure_is_from": "OQMD"}, {"formula": "BaZn5", "space_group": "Cmcm", "share_of_atoms": 0.061, "formation_energy_eV_per_atom": -0.26, "structure_is_from": "the Materials Project"}], "energy_above_that_mixture_meV_per_atom": 86}, "notes_on_the_results": {"notes": ["No lower state came from starting with parallel spins."]}, "run_times": {"relaxation_and_ground_state": ["The learned potential PET-OMat, first guess at the structure, which DFT may not use (7 atoms): 10 s on 4 vCPUs (AMD EPYC).", "r²SCAN single point, 5 runs (7 atoms): from 9 s (243 k-points, light settings) to 18 s (512 k-points) on 4 vCPUs, summing to 61 s.", "r²SCAN relaxation (7 atoms, 243 k-points, 5 steps): 15 s on 4 vCPUs (AMD EPYC).", "r²SCAN single point with band energies (7 atoms, 243 k-points, bands at 127 k-points): 14 s on 4 vCPUs (AMD EPYC).", "Together these used 6.7 vCPU-minutes."]}}